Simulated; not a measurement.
{"formula": "Cd2SnO4", "space_group": "Pbam", "property": "electric field gradients and quadrupole couplings", "method": {"name": "r²SCAN", "program": "dft", "known_error": "In our tests on 74 crystals, 83 quadrupole couplings of various elements lay typically 10% from the measured ones, and within 25% four times in five, though small ones can be far off."}, "notes": ["The gradients are for atoms at rest. Vzz is the tensor's principal value of largest size. A coupling is the size of eQVzz/h, for the isotope's tabulated quadrupole moment Q (Stone, IAEA, INDC(NDS)-0833, 2021). A site's number counts its element's sites in the structure's order.", "Spin–orbit coupling is left out, which can move the gradients at and beside Sn. In our tests it moved some heavy elements' by next to nothing, and Bi's in Bi₂Se₃ by over half.", "The remaining notes are on the crystal's structure and ground state.", "The gap of an oxide of Zn, Cd, In or tetravalent Sn in r²SCAN is often half the real one."], "caution": "Some of these results are doubtful; see the notes after them.", "structure": {"cell": {"a": 5.586, "b": 9.935, "c": 3.2}, "sites": [["Cd", "4g", 0.06, 0.3233, 0], ["Sn", "2b", 0, 0, 0.5], ["O", "4g", 0.2343, 0.0408, 0], ["O", "4h", 0.1361, 0.8082, 0.5]], "relaxed_in": "r²SCAN", "starting_structure": "a measured one from the Crystallography Open Database"}, "values": {"sites": {"Cd": {"Vzz_1e21_V_per_m2": -5.94, "asymmetry": 0.39}, "Sn": {"Vzz_1e21_V_per_m2": 9.23, "asymmetry": 0.84}, "O1": {"Vzz_1e21_V_per_m2": -5.24, "asymmetry": 0.36, "Vzz_axis": "at 89° to its shortest bond (to Sn)", "isotope": "17O", "quadrupole_coupling_size_MHz": 3.24, "highest_NQR_line_MHz": 0.95}, "O2": {"Vzz_1e21_V_per_m2": 2.86, "asymmetry": 0.25, "Vzz_axis": "towards a neighbouring Sn", "isotope": "17O", "quadrupole_coupling_size_MHz": 1.77, "highest_NQR_line_MHz": 0.525}}}, "ground_state": {"method": "r²SCAN", "program": "dft", "energy_above_hull_meV_per_atom": 0, "magnetic_order": "none"}, "notes_on_the_results": {"notes": ["By Löwdin's projections, O1's p orbital along the axis of Vzz holds 1.82 electrons, and the two across it 1.67 each on average; O2's p orbital along the axis of Vzz holds 1.66 electrons, and the two across it 1.78 each on average. These counts move charge from anions to cations, so they compare only between sites with like neighbours, and to about 0.03 electron. In our tests an imbalance of under 0.2 electron followed the gradient poorly.", "Where the asymmetry is near 1, Vzz's sign and axis say little."]}, "run_times": {"this_property": ["r²SCAN single point with electric field gradients (14 atoms, 216 k-points): 10 s on 4 vCPUs (AMD EPYC).", "r²SCAN single point (14 atoms, 216 k-points): 20 s on 4 vCPUs (AMD EPYC).", "Together these used 2.0 vCPU-minutes."]}}